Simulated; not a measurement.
{"formula": "La8CoNiIr2", "space_group": "Cmmm", "property": "optical response and colour of a metal", "method": {"name": "r²SCAN", "program": "dft", "known_error": "In our tests on 21 metals, its reflectance near 633 nm missed the measured one by 4 percentage points in the median, but by 19 to 28 in copper, TiN and AuAl₂, and in an earlier test by 38 in VN."}, "notes": ["The spectrum is that of independent particles, without local fields or spin–orbit coupling. The free electrons' damping isn't calculated, but taken as 0.1 eV. The transitions between bands are smeared by 0.1 eV, and their lifetimes, which would smooth peaks and dips, are left out.", "A reflectance is a flat surface's at normal incidence, and the colour is that of its mirror reflection in daylight. They and ε are means over polarisations. The film is free-standing and has that mean ε, and the sunlight is AM1.5G. The sphere is far smaller than the wavelength, and a value for a range is a mean over photon energy. The dip is the lowest clear local minimum from 390 to 750 nm, and its place is only rough.", "r²SCAN misplaces the f levels of La, so the transitions from or to them are unreliable.", "The lowest plasmon is taken as the first energy at which ε₁ rises through zero with an ε₂ under 2, or under 5 if that zero is sharp. The strongest peak of energy loss can lie far higher. Over 8 eV ε₁ often grazes zero, so the plasmon can be many eV wide, and another zero could have counted. Its energy hasn't been tested against measurement.", "The remaining notes are on the crystal's structure and ground state.", "r²SCAN puts the magnetic metals Cr, Fe and Co too low in energy beside many of their compounds, so one that has been made can seem unstable, most of all where that element is among its competing phases."], "values": {"unscreened_plasma_energy_of_free_electrons_eV": 2.6, "least_unscreened_plasma_energy_over_polarisations_eV": 2.22, "polarisation_of_plasmon_and_onset": "along a", "lowest_plasmon_eV": 10.24, "interband_onset_eV": null, "reflectance_percent": {"450 nm": 41, "550 nm": 50, "633 nm": 60, "650 nm": 60}, "permittivity_at_633_nm": {"ε1": -6.4, "ε2": 17}, "dip_in_reflectance": {"wavelength_nm": 450, "reflectance_percent": 41}, "interband_ε2": {"0.5 eV": 45, "0.75 eV": 31, "1 eV": 25, "1.25 eV": 31, "1.5 eV": 31, "2 eV": 16, "3 eV": 11, "5 eV": 5.7}, "plasmonic_quality_−ε1/ε2_at_633_nm": 0.37, "colour_CIELAB": {"L*": 77, "a*": 5, "b*": 11, "C*": 12}, "sunlight_absorbed_by_an_opaque_piece_percent": 45, "daylight_through_a_10_nm_film_percent": 34, "width_of_hyperbolic_range_eV": 0.0, "absorption_of_a_small_sphere_in_water_um2_per_um3": {"400 to 700 nm": 20, "700 to 1350 nm": 4.5}, "mean_interband_ε2_from_800_to_2500_nm": 31}, "structure": {"cell": {"a": 9.458, "b": 9.85, "c": 8.438}, "sites": [["La", "4i", 0, 0.3081, 0], ["La", "4j", 0, 0.3107, 0.5], ["La", "8o", 0.1845, 0, 0.2431], ["Co", "2a", 0, 0, 0], ["Ni", "2d", 0, 0, 0.5], ["Ir", "4l", 0, 0.5, 0.2502]], "relaxed_in": "r²SCAN", "starting_structure": "a calculated one from the Alexandria database"}, "ground_state": {"method": "r²SCAN", "program": "dft", "energy_above_hull_meV_per_atom": 55, "magnetic_order": "none"}, "notes_on_the_results": {"notes": ["The free electrons' plasma energy is 2.60 eV (3.0 along a, 2.2 along b and 2.6 along c). The plasmon is given for light polarised along a, where the crystal conducts best. That polarisation's ε₁ first rises through zero at 0.72 eV, but with an ε₂ of 21 that is too damped to count as a plasmon. The lowest zero that is sharp, or has little loss, is the plasmon at 10.24 eV.", "Up to 8 eV, the mean ε₂ of the transitions between bands has a local peak of 35 at 1.4 eV. For light polarised along a, the ε₂ of the transitions between bands is already over 1 at 0.3 eV, the lowest energy that is looked at, so no onset is given. A clear window, in which it stays under 1 just above the plasmon, is looked for only where the plasmon lies under 5 eV.", "At 633 nm, depending on the polarisation, it reflects 62% along a, 59% along b and 58% along c, a contrast of 4 points.", "The absorption of a small sphere of it in water has no strong, clear peak between 0.5 and 5 eV, but rises to 93 μm² per μm³ by 5 eV. The sphere's plasmon needs ε₁ near −3.5 and a small ε₂.", "From 2.33 eV to 3.66 eV, ε₁ is negative for one polarisation and positive for another, and that is the widest of several such stretches. But to count as hyperbolic it has to be larger in size than ε₂ in both, and no such range is 0.05 eV wide. Within that stretch it comes nearest at 2.58 eV, where ε is −2.2 + 10i along a, −0.58 + 10i along b and 2.1 + 9.8i along c."]}, "run_times": {"this_property": ["r²SCAN single point with independent-particle optics (12 atoms, 150 k-points, 75-point k-mesh for the optics, 301 bands, k·p interpolation between the k-points): 5.4 min on 4 vCPUs (AMD EPYC)."]}}